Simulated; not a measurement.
{"series": "Capture at the levels of Te_i in zinc-blende CdTe", "what_changes": "the charge", "about": "These values are gathered from the members' own records, and the series may have further members that aren't given here. A pair of members is compared in the methods that have both. The methods disagree on it if two put it in opposite orders, each by more than any stated margin, and it's otherwise too close to tell if one is within that margin. Signs are counted likewise. A percentage is null where the mean size is within the margin. Agreement between methods doesn't show that they're right.", "quantities": [{"quantity": "the level above the valence band, in eV", "methods_and_checks": ["DFT, in supercells of 120 to 224 sites, with the screened hybrid HSE06, r²SCAN with 1/ε∞ of exact exchange (DD-r²SCAN), the middle-range hybrid HISS and plain r²SCAN. Each has its own band edges and its own curves, along the line between the two charges' minima. A small v is a vacancy. HSE06's levels passed their lab check, missing 55 measured ones, mostly in Si, Ge and GaN, by 0.13 eV on average (10% of the gap), while HISS's and r²SCAN's failed it. HSE06's differences within a host missed by 0.14 eV, nearly their own mean size, its only three in oxides were about 0.4 eV too shallow, and no gate oxide or silicon nitride was checked."], "members": [{"member": "(+2/+1)", "note": "Its own record has further notes. It's outside the gap in r²SCAN."}, {"member": "(+1/0)", "note": "Its own record has further notes.", "HSE06": 0.33, "DD-r²SCAN": 0.42, "HISS": 0.41}]}, {"quantity": "the mean of the two charges' relaxation energies, in eV", "methods_and_checks": ["DFT, in supercells of 120 to 224 sites, with the screened hybrid HSE06, r²SCAN with 1/ε∞ of exact exchange (DD-r²SCAN), the middle-range hybrid HISS and plain r²SCAN. Each has its own band edges and its own curves, along the line between the two charges' minima. A small v is a vacancy. These missed their lab check: 20 in HSE06, mostly in GaN, were too large by 0.17 eV on average (53% of their mean), as an offset and not a factor, though changes within a host were good to 28%."], "members": [{"member": "(+2/+1)", "note": "Its own record has further notes. HSE06's rests on an extended curve. In HISS the relaxation energy of Te_i(+2) is from a calculated point that the curves leave out, where the carrier has partly spread.", "HSE06": 1.03, "HISS": 1.13}, {"member": "(+1/0)", "note": "Its own record has further notes.", "HSE06": 0.27, "DD-r²SCAN": 0.27, "HISS": 0.32}], "agreement": {"margin": 0.03, "all methods": {"on_each_member's_sign": {"disagree": 0}, "on_each_pair's_order": {"disagree": 0}}, "HISS against HSE06": {"on_each_member's_sign": {"disagree": 0}, "on_each_pair's_order": {"disagree": 0}, "mean_difference": 0.075, "mean_absolute_difference_as_percent_of_the_mean_size": 11.5, "mean_absolute_difference_in_changes_between_members_as_percent_of_their_mean_size": 6.6}}}, {"quantity": "the classical barrier to capturing a hole, in eV, where the level is in the gap and the curves give one under 2.5", "methods_and_checks": ["DFT, in supercells of 120 to 224 sites, with the screened hybrid HSE06, r²SCAN with 1/ε∞ of exact exchange (DD-r²SCAN), the middle-range hybrid HISS and plain r²SCAN. Each has its own band edges and its own curves, along the line between the two charges' minima. A small v is a vacancy. These missed their lab check: half of 16 in HSE06 were 0.12 to 2.3 eV where the measured activation energy is under 0.09, so a high one doesn't show that the real capture is slow."], "members": [{"member": "(+2/+1)", "note": "Its own record has further notes."}, {"member": "(+1/0)", "note": "Its own record has further notes. HSE06's, DD-r²SCAN's and HISS's rest on an extended curve.", "HSE06": 0.01, "DD-r²SCAN": 0.05, "HISS": 0.03}]}]}